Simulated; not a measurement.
{"formula": "CsSiTe3", "space_group": "Cc", "property": "refractive index and optical absorption", "method": {"name": "r²SCAN+rVV10 by independent particles, moved to HSE06's gap, without excitons, local fields, phonons or spin–orbit coupling", "program": "dft", "known_error": "In our tests on 54 crystals with direct gaps over 1.2 eV, it missed the refractive index measured below the gap by 3% on average, while Abbe numbers were about a quarter too high, and absorption near the edge was often only half the measured."}, "notes": ["Local fields, which are strong in a molecule or a molecular ion, would lower the index most along its bonds, and can halve the birefringence. If p, d or f levels of Te form a band edge, spin–orbit coupling mixes them, which can brighten a weak or forbidden transition, though not one that parity forbids, and can shrink the spread between polarisations.", "The onsets share the error of HSE06's gap. In our tests on 150 semiconductors to which it gave 1 to 4 eV, HSE06 missed the measured gap by 0.3 eV on average, and was up to about 1 eV too narrow in ionic ones.", "The remaining notes are on the crystal's structure and ground state.", "The gap in r²SCAN+rVV10 is typically 20 to 30% too narrow, by our tests.", "With spin–orbit coupling a gap in r²SCAN+rVV10 is usually too narrow, so it needn't be nearer the real one than the gap without."], "caution": "Some of these results are doubtful; see the notes after them.", "structure": {"cell": {"a": 8.299, "b": 14.002, "c": 13.377, "beta": 101.33}, "sites": [["Cs", "4a", 0, 0.0959, 0], ["Cs", "4a", 0.1007, 0.2513, 0.2678], ["Si", "4a", 0.0951, 0.4215, 0.7146], ["Si", "4a", 0.4532, 0.0553, 0.4697], ["Te", "4a", 0.1515, 0.266, 0.808], ["Te", "4a", 0.239, 0.3669, 0.0001], ["Te", "4a", 0.2545, 0.1512, 0.5376], ["Te", "4a", 0.3408, 0.477, 0.2209], ["Te", "4a", 0.3575, 0.005, 0.2823], ["Te", "4a", 0.4852, 0.118, 0.0296]], "relaxed_in": "r²SCAN+rVV10", "starting_structure": "a calculated one from the Materials Project"}, "values": {"refractive_index_at_long_wavelengths": 2.71, "electronic_permittivity": 7.37, "refractive_index_at_589_nm": 3.45, "refractive_index_at_589_nm_by_polarisation": {"at 3° from a": 2.84, "along b": 3.29, "nearly perpendicular to the ab plane": 4.09}, "birefringence_at_long_wavelengths": 0.513, "birefringence_at_589_nm": 1.253, "abbe_number": null, "onset_of_direct_absorption_at_1_per_μm_eV": 1.91, "onset_above_band_gap_eV": 0.11, "onset_of_direct_absorption_at_10_per_μm_eV": 2.24, "direct_absorption_at_589_nm_per_μm": 5.3, "efficiency_of_an_ideal_solar_cell_0.5_μm_thick_by_direct_absorption_percent": 23.3}, "ground_state": {"method": "r²SCAN+rVV10", "program": "dft", "energy_above_hull_meV_per_atom": 0, "magnetic_order": "none"}, "notes_on_the_results": {"notes": ["Every transition is moved up by 0.39 eV, which makes the least direct gap 1.80 eV, as in HSE06. That is also its band gap.", "The transition across r²SCAN+rVV10's least direct gap, at Γ, is forbidden or nearly so: its Kane energy 2|p|²/m is under 0.01 eV. The first transition at that point whose mean Kane energy is 1 eV or more lies 0.56 eV higher.", "Some polarisation reaches 1 per μm at 1.88 eV, and at 1.96 eV all of them do, a spread of 0.09 eV. The first polarisation lies at 47° from a and the last along b, 90° apart.", "Up to 9 eV, the mean ε₂, smoothed by 0.1 eV, has peaks of 8.4 at 2.8 eV and 8.8 at 5.9 eV.", "Light of 589 nm lies above the direct gap, so the index there is the real part of a complex one, which we haven't tested and which can change fast with the wavelength. The mean index rises by 0.3080 from 656 to 486 nm, for an Abbe number of 8.0, which doesn't count, since the crystal absorbs at or near those wavelengths.", "Sunlight (AM1.5G) offers 19.7 mA/cm² above the band gap of 1.80 eV, of which a film 500 nm thick on a mirror, with no reflection at its front, absorbs 16.9. With only the radiative loss of a perfect absorber with that gap, a film's efficiency would be 23.3%.", "Spin–orbit coupling, which is left out, narrows the least direct gap by 0.14 eV, and may move the onsets by as much."]}, "run_times": {"this_property": ["HSE06 single point with band energies (20 atoms, 18 k-points, bands at 5 k-points): 69 s on 32 vCPUs (AMD EPYC).", "r²SCAN+rVV10 single point with independent-particle optics, 2 runs (20 atoms, 24 k-points): 43 s (1 k-point for the optics, 35 empty bands) and 13 min (128 empty bands, k·p interpolation between the k-points) on 16 vCPUs (AMD EPYC).", "Together these used 4.4 vCPU-hours."]}}